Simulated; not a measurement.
{"formula": "YSc2Al", "space_group": "P4/mmm", "property": "a calculation that gave no result", "of": {"calculation": "magnetocrystalline anisotropy", "settings": {"functional": "r2SCAN", "self-consistent": false}}, "method": {"name": "magnetocrystalline anisotropy, for the crystal as relaxed in r²SCAN", "program": "dft"}, "caution": "The crystal's structure or ground state is in some doubt; see the notes after the results.", "structure": {"cell": {"a": 4.551, "c": 4.582}, "sites": [["Y", "1a", 0, 0, 0], ["Sc", "2e", 0, 0.5, 0.5], ["Al", "1c", 0.5, 0.5, 0]], "relaxed_in": "r²SCAN", "starting_structure": "a calculated one from the Alexandria database"}, "ground_state": {"method": "r²SCAN", "program": "dft", "energy_above_hull_meV_per_atom": 65, "magnetic_order": "ferromagnetic"}, "notes_on_the_results": {"notes": ["The anisotropy is not settled, since the spins' response to spin–orbit coupling could not be solved.", "The remaining notes are on the crystal's structure and ground state.", "Another structure of this formula, one from Alexandria in space group Immm, lies 18 meV per atom below the crystal.", "DFT often gives a metal weak moments that the real one lacks, so this one's may not be real."]}, "run_times": {"this_calculation": ["r²SCAN single point with force-theorem magnetic anisotropy, stopped by an error (4 atoms, 384 k-points, spin-polarised): 16 s on 16 vCPUs (Intel Xeon)."]}}